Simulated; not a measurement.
{"material": "amorphous Hf₀.₉Er₀.₁O₁.₉₅ on GaN", "family": "amorphous insulators on GaN and silicon carbide", "design": {"channel": "GaN", "host": "Hf", "guest": "Er", "share": 0.1, "nitrogen": 0}, "what": "one cell of amorphous Hf₀.₉Er₀.₁O₁.₉₅", "formula": "Er4Hf31O68", "method": "Quenched from the melt with the learned potential PET-MAD, which also gave the vibrations, and relaxed with its cell in r²SCAN (our DFT code). The gap with vibrations is from one snapshot, so its difference from the gap at rest is noisy. A gap is at Γ. It passes over one filled level for every 20 anions, and up to as many empty ones that are spread over fewer than ten atoms. The optical permittivity is from r²SCAN in VASP.", "check_against_measurements": {"summary": "Barriers for holes were compared with 18 photoemission values from three groups, mostly of simple oxides on GaN. A change of insulator within one group's values was 0.63 eV off, against 1.03 eV for predicting no change, but among the metal oxides alone it was hardly better than predicting no change. Barriers for electrons failed the same check (1.6 eV off, no better than no change), and oxynitrides, the interface's own dipole and the other properties are unchecked.", "properties": {"barrier for holes": {"bar": "missed, with an error in a change of 0.63 eV, where 0.5 was allowed and predicting no change gives 1.03", "least_change_taken_as_resolved": "0.65 eV"}}, "failed": {"barrier for electrons": "an error in a change of 1.63 eV, against a bar of 0.50 and 1.60 for predicting no change"}}, "known_limit": "Against 12 measured cases on GaN and SiC, ten of this method's conduction edges were within about 0.8 eV, as often high as low. MgO's was about 3 eV too low, and that of an oxide of Al and Ti 1.5 eV too high. So a change in the barrier for electrons between insulators was no better than predicting none. Where our DFT code holds a lanthanide's 4f shell in the core, it uses pslibrary's PAW files with an added f projector. That projector was set by agreement with VASP, so a repeat in VASP isn't wholly independent.", "caveats": ["The learned potential treated Er as Y. DFT has Er with its 4f shell in the core, so the edges leave out any 4f levels.", "By our own rule, a cell is partly crystallised if its cations' strongest Bragg peak is over half a perfect crystal's. Glassy ones have 0.15 to 0.4 of it, and some lie between.", "The hybrid's gaps of these glasses can miss those of real films by about 2 eV either way. Silica's is 9.9 eV against a measured 8.9 (Afanas'ev and Stesmans, 2000), and MgO's barriers on GaN are 2.3 eV for holes and 0.1 for electrons, against a measured 1.2 and 2.8 (Supardan and colleagues, 2019)."], "quench_ps": 13.8, "partly_crystallised": true, "density_g_cm3": 8.914, "optical_permittivity_zz": 4.049, "gap_ev": {"r2scan": 4.536, "hse06": 5.604, "dielectric_dependent_pbe0": 6.332, "dielectric_dependent_pbe0_with_vibrations": 6.22}, "cations": {"Er": {"anions_around": 7.0, "median_bond_angstrom": 2.284}, "Hf": {"anions_around": 6.226, "median_bond_angstrom": 2.1}}, "largest_force_left_ev_angstrom": 0.054, "structure_from_learned_potential": {"lattice_angstrom": [[11.107, 0.0, 0.0], [0.0, 11.107, 0.0], [0.0, 0.0, 11.107]], "sites_fractional": [["O", 0.1277, 0.9464, 0.6352], ["Hf", 0.7592, 0.5885, 0.6154], ["Hf", 0.2854, 0.6298, 0.7129], ["O", 0.8648, 0.5746, 0.4667], ["Hf", 0.382, 0.9497, 0.3576], ["O", 0.0231, 0.9007, 0.3118], ["O", 0.2293, 0.2091, 0.7953], ["Hf", 0.6047, 0.124, 0.3323], ["O", 0.4518, 0.3661, 0.1276], ["O", 0.3409, 0.3098, 0.6188], ["Hf", 0.4144, 0.3931, 0.4674], ["O", 0.2175, 0.6084, 0.8827], ["O", 0.1918, 0.0245, 0.9377], ["O", 0.7227, 0.1049, 0.4902], ["Hf", 0.2775, 0.3345, 0.1741], ["Hf", 0.471, 0.555, 0.1574], ["O", 0.9821, 0.1411, 0.4885], ["O", 0.8813, 0.4066, 0.253], ["Hf", 0.9592, 0.2884, 0.3823], ["O", 0.6428, 0.4382, 0.6548], ["O", 0.0693, 0.3784, 0.4993], ["Hf", 0.0268, 0.9257, 0.9748], ["O", 0.4769, 0.0563, 0.2243], ["O", 0.3775, 0.7004, 0.0752], ["O", 0.2648, 0.1637, 0.1131], ["O", 0.4472, 0.6239, 0.7904], ["O", 0.0271, 0.0819, 0.0788], ["O", 0.4522, 0.1335, 0.9421], ["O", 0.309, 0.3231, 0.3519], ["O", 0.6345, 0.6227, 0.491], ["Hf", 0.99, 0.8416, 0.6978], ["Hf", 0.2076, 0.6475, 0.05], ["Hf", 0.7341, 0.8027, 0.8092], ["O", 0.4815, 0.5157, 0.3381], ["O", 0.8111, 0.2611, 0.7265], ["O", 0.8371, 0.9423, 0.0928], ["O", 0.2858, 0.52, 0.1602], ["Hf", 0.9885, 0.7296, 0.2341], ["O", 0.5373, 0.8987, 0.0649], ["Hf", 0.3722, 0.0099, 0.0586], ["O", 0.1528, 0.3574, 0.028], ["O", 0.0686, 0.6765, 0.3907], ["O", 0.0601, 0.5793, 0.1553], ["O", 0.04, 0.3199, 0.8003], ["O", 0.5758, 0.3067, 0.4334], ["Hf", 0.4138, 0.2002, 0.7737], ["Er", 0.1327, 0.0735, 0.2487], ["O", 0.9452, 0.8872, 0.5217], ["O", 0.8281, 0.7473, 0.6627], ["Hf", 0.6892, 0.2694, 0.5819], ["Hf", 0.4713, 0.6844, 0.4293], ["O", 0.3548, 0.8782, 0.9217], ["Hf", 0.1363, 0.8487, 0.4665], ["Hf", 0.565, 0.4927, 0.8148], ["O", 0.5796, 0.1736, 0.6917], ["Hf", 0.8741, 0.0154, 0.4221], ["O", 0.5633, 0.8423, 0.7869], ["O", 0.1684, 0.4937, 0.6626], ["Hf", 0.159, 0.321, 0.6581], ["Hf", 0.998, 0.411, 0.1164], ["O", 0.314, 0.7968, 0.6763], ["O", 0.9129, 0.5032, 0.6861], ["O", 0.4721, 0.352, 0.8582], ["O", 0.808, 0.3439, 0.4673], ["Hf", 0.6804, 0.8434, 0.1674], ["Hf", 0.2536, 0.935, 0.7719], ["O", 0.1089, 0.8314, 0.8391], ["O", 0.981, 0.0791, 0.8481], ["Er", 0.7153, 0.4834, 0.3477], ["O", 0.7264, 0.1275, 0.9549], ["Hf", 0.8397, 0.1217, 0.1069], ["Hf", 0.1086, 0.1974, 0.9397], ["O", 0.0911, 0.2953, 0.246], ["Er", 0.5829, 0.2671, 0.0196], ["Hf", 0.4917, 0.7655, 0.9408], ["Hf", 0.0307, 0.5591, 0.5347], ["O", 0.7064, 0.4096, 0.9215], ["O", 0.0852, 0.7932, 0.0885], ["O", 0.556, 0.7208, 0.25], ["O", 0.3794, 0.5641, 0.5464], ["Hf", 0.811, 0.101, 0.805], ["O", 0.7455, 0.969, 0.7085], ["O", 0.8151, 0.6992, 0.1863], ["Hf", 0.7386, 0.5775, 0.0258], ["O", 0.513, 0.8533, 0.4687], ["O", 0.892, 0.8669, 0.8637], ["O", 0.303, 0.7805, 0.4022], ["O", 0.9237, 0.2749, 0.0054], ["Er", 0.5549, 0.9785, 0.6183], ["O", 0.551, 0.5795, 0.986], ["O", 0.7154, 0.6137, 0.807], ["O", 0.2783, 0.9403, 0.1973], ["O", 0.386, 0.0356, 0.7026], ["O", 0.6876, 0.2028, 0.1839], ["O", 0.0921, 0.7102, 0.6199], ["O", 0.2233, 0.006, 0.4184], ["Hf", 0.8829, 0.4011, 0.8342], ["O", 0.7122, 0.9672, 0.3025], ["O", 0.6938, 0.7564, 0.9896], ["O", 0.9085, 0.1327, 0.2791], ["O", 0.4768, 0.0771, 0.4534], ["O", 0.6606, 0.4964, 0.1621], ["O", 0.9071, 0.5158, 0.9795]]}, "structure_after_r2scan": {"lattice_angstrom": [[11.199, 0.233, 0.004], [0.233, 11.122, 0.14], [0.004, 0.14, 10.91]], "sites_fractional": [["O", 0.112, 0.9567, 0.6383], ["Hf", 0.7626, 0.5779, 0.6207], ["Hf", 0.2744, 0.6368, 0.7091], ["O", 0.8749, 0.5948, 0.4722], ["Hf", 0.3882, 0.9525, 0.3593], ["O", 0.034, 0.9119, 0.3174], ["O", 0.2279, 0.1834, 0.7855], ["Hf", 0.6026, 0.1277, 0.3269], ["O", 0.4518, 0.3564, 0.1265], ["O", 0.3405, 0.3062, 0.6174], ["Hf", 0.4136, 0.3937, 0.4649], ["O", 0.2168, 0.613, 0.8836], ["O", 0.1941, 0.0187, 0.9447], ["O", 0.724, 0.1106, 0.482], ["Hf", 0.2745, 0.3306, 0.1721], ["Hf", 0.4672, 0.5384, 0.1546], ["O", 0.9727, 0.1439, 0.4918], ["O", 0.886, 0.4286, 0.2537], ["Hf", 0.9495, 0.2964, 0.3833], ["O", 0.6381, 0.4352, 0.6532], ["O", 0.0647, 0.3778, 0.5002], ["Hf", 0.0221, 0.9294, 0.9805], ["O", 0.478, 0.0556, 0.2185], ["O", 0.3793, 0.696, 0.0835], ["O", 0.2599, 0.1638, 0.1061], ["O", 0.4379, 0.6354, 0.7856], ["O", 0.0319, 0.0827, 0.0861], ["O", 0.4512, 0.1284, 0.9401], ["O", 0.3069, 0.3259, 0.3527], ["O", 0.639, 0.6232, 0.4949], ["Hf", 0.985, 0.8393, 0.7002], ["Hf", 0.2088, 0.6528, 0.0522], ["Hf", 0.7353, 0.7978, 0.8134], ["O", 0.4699, 0.5243, 0.3384], ["O", 0.8134, 0.2482, 0.7219], ["O", 0.8538, 0.9423, 0.0931], ["O", 0.2825, 0.5129, 0.1541], ["Hf", 0.0001, 0.7411, 0.2471], ["O", 0.5354, 0.8883, 0.0621], ["Hf", 0.3703, 0.0041, 0.0542], ["O", 0.151, 0.359, 0.025], ["O", 0.0874, 0.6788, 0.3986], ["O", 0.0574, 0.587, 0.152], ["O", 0.0477, 0.3145, 0.8017], ["O", 0.5648, 0.2964, 0.4339], ["Hf", 0.4149, 0.1941, 0.765], ["Er", 0.1345, 0.0764, 0.2539], ["O", 0.944, 0.8815, 0.5217], ["O", 0.8377, 0.7314, 0.6785], ["Hf", 0.6895, 0.2727, 0.5735], ["Hf", 0.472, 0.684, 0.4371], ["O", 0.3507, 0.8709, 0.9129], ["Hf", 0.1532, 0.8513, 0.4817], ["Hf", 0.5486, 0.4913, 0.8042], ["O", 0.58, 0.1708, 0.6873], ["Hf", 0.8771, 0.0174, 0.4198], ["O", 0.5668, 0.8408, 0.7872], ["O", 0.1746, 0.4889, 0.6632], ["Hf", 0.1601, 0.3165, 0.6549], ["Hf", 0.9997, 0.4206, 0.1143], ["O", 0.288, 0.8064, 0.6518], ["O", 0.9126, 0.4883, 0.6897], ["O", 0.4631, 0.349, 0.8504], ["O", 0.8002, 0.3679, 0.4674], ["Hf", 0.6834, 0.8395, 0.1732], ["Hf", 0.2444, 0.9494, 0.7686], ["O", 0.1055, 0.838, 0.8419], ["O", 0.9796, 0.0857, 0.8593], ["Er", 0.7398, 0.5549, 0.3305], ["O", 0.7279, 0.1247, 0.9489], ["Hf", 0.8422, 0.1247, 0.104], ["Hf", 0.1146, 0.1939, 0.9466], ["O", 0.0892, 0.2954, 0.2485], ["Er", 0.5771, 0.2555, 0.0093], ["Hf", 0.4879, 0.7601, 0.9377], ["Hf", 0.0357, 0.5603, 0.5386], ["O", 0.6965, 0.3979, 0.9127], ["O", 0.0946, 0.8003, 0.0976], ["O", 0.58, 0.7203, 0.2627], ["O", 0.3829, 0.5635, 0.5553], ["Hf", 0.8123, 0.0845, 0.8003], ["O", 0.7441, 0.9596, 0.6979], ["O", 0.825, 0.7136, 0.2303], ["Hf", 0.7266, 0.5561, 0.0069], ["O", 0.5139, 0.8515, 0.4749], ["O", 0.8837, 0.8842, 0.8615], ["O", 0.3109, 0.7825, 0.3985], ["O", 0.9245, 0.2767, 0.0098], ["Er", 0.5595, 0.9783, 0.6157], ["O", 0.5411, 0.5713, 0.9789], ["O", 0.6982, 0.6103, 0.8035], ["O", 0.2802, 0.9462, 0.2009], ["O", 0.3924, 0.0259, 0.7032], ["O", 0.6847, 0.2022, 0.1744], ["O", 0.0911, 0.7041, 0.6332], ["O", 0.23, 0.0079, 0.4272], ["Hf", 0.8827, 0.3775, 0.8347], ["O", 0.7153, 0.9705, 0.298], ["O", 0.7054, 0.7424, 0.9973], ["O", 0.9046, 0.1445, 0.2777], ["O", 0.4792, 0.0756, 0.4515], ["O", 0.6596, 0.4996, 0.1622], ["O", 0.899, 0.5084, 0.9711]]}, "run_times": ["r²SCAN and HSE06 on the channel's crystal in our DFT code (4 atoms): 11 s on 16 vCPUs (Intel Xeon).", "melt, quench and vibrations of the glass with PET-MAD, 6 runs (103 atoms): 1,896 to 2,025 s each on 4 vCPUs (AMD EPYC).", "r²SCAN relaxation of the glass in our DFT code, 6 runs (103 atoms): 362 to 1,810 s each on 16 vCPUs (Intel Xeon).", "levels of the glass in our DFT code, once with HSE06 and twice with dielectric-dependent PBE0, 6 runs (103 atoms): 726 to 2,652 s each on 16 vCPUs (Intel Xeon).", "melt and quench of the insulator on the channel with PET-MAD, 10 runs (283 atoms): 1,047 to 1,320 s each on 16 vCPUs (AMD EPYC, Intel Xeon).", "r²SCAN relaxation of the stack in our DFT code, 10 runs (373 atoms): 425 to 1,900 s each on 16 vCPUs (AMD EPYC, Intel Xeon)."]}